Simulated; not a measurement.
{"formula": "CaCoSi2", "space_group": "Cmcm", "property": "plasma frequency and Fermi velocity", "method": {"name": "r²SCAN", "program": "The DFT code and BoltzTraP2 26.3.1", "known_error": "In our tests on 28 metals, its plasma frequencies missed the measured ones by 13% in the median and were mostly too high, most of all in the magnets Fe and FeSn, at 1.7 and 2.6 times the measured."}, "notes": ["BoltzTraP2 interpolated the bands from 268 irreducible k-points. The sums over the Fermi surface are at 300 K, without spin–orbit coupling. The plasma frequency is Drude's, unscreened. All electrons are taken to have one mean free path λ, which isn't calculated. Correlations that make electrons heavier are left out.", "The remaining notes are on the crystal's structure and ground state.", "r²SCAN puts the magnetic metals Cr, Fe and Co too low in energy beside many of their compounds, so one that has been made can seem unstable, most of all where that element is among its competing phases."], "caution": "The crystal's structure or ground state is in some doubt; see the notes after the results.", "values": {"plasma_frequency_eV": 4.06, "rms_fermi_velocity_1e5_m_per_s": 5.53, "resistivity_times_mean_free_path_1e-16_ohm_m2": 17.3, "lowest_plasma_frequency_eV": 3.31, "highest_plasma_frequency_eV": 4.93, "resistivity_times_mean_free_path_along_best_axis_1e-16_ohm_m2": 12.7, "resistivity_times_mean_free_path_along_worst_axis_1e-16_ohm_m2": 21.5}, "structure": {"cell": {"a": 3.788, "b": 10.711, "c": 6.468}, "sites": [["Ca", "4c", 0, 0.0539, 0.25], ["Co", "4c", 0, 0.7839, 0.25], ["Si", "8f", 0, 0.3244, 0.0582]], "relaxed_in": "r²SCAN", "starting_structure": "a guess, made by putting other elements into a known structure and scaling its cell"}, "ground_state": {"method": "r²SCAN", "program": "dft", "energy_above_hull_meV_per_atom": 28, "magnetic_order": "none"}, "notes_on_the_results": {"notes": ["The plasma frequency is 4.93 eV along a, 3.76 along c and 3.31 along b, with a root mean square of 4.06. On their own k-mesh, these sums have 0.34 states per eV and atom at the Fermi level.", "The resistivity times λ is 12.7 × 10⁻¹⁶ Ω m² along a, 20.8 along c and 21.5 along b, with a harmonic mean of 17.3.", "The remaining notes are on the crystal's structure and ground state.", "The crystal's relaxation moved far from the starting structure.", "Another structure of this formula, one from Alexandria in space group P2_1/m, lies 11 meV per atom below the crystal."]}, "run_times": {"this_property": ["r²SCAN single point with band energies (8 atoms, 384 k-points, bands at 102 k-points): 20 s on 4 vCPUs (Intel Xeon).", "r²SCAN single point with band energies, 2 runs (8 atoms, 384 k-points): 6 s (bands at 268 k-points) and 6 s (bands at 320 k-points) on 16 vCPUs (AMD EPYC).", "BoltzTraP2, band interpolation and Boltzmann transport, 2 runs (8 atoms, 5 bands): 4 s (102 irreducible k-points) and 5 s (268 irreducible k-points) on 4 vCPUs (AMD EPYC).", "Together these used 5.1 vCPU-minutes."]}}